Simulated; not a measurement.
{"formula": "ReOBr4", "space_group": "I4/m", "property": "band gap", "method": {"name": "HSE06, without phonons or spin–orbit coupling", "program": "dft", "known_error": "In our one test on a magnet of a 4d or 5d metal HSE06's gap was about 2 eV wider than the measured one, and in 44 magnetic insulators of 3d metals it missed by 0.7 eV on average."}, "notes": ["The least direct gap is taken within one spin.", "HSE06's band edges were sought on its k-mesh, at points where the ground state's bands lie at or near their edges, and where its own levels pointed to a narrower gap. So a place that symmetry doesn't fix is usually taken from those bands, and is only rough.", "HSE06 with spin–orbit coupling isn't set up here for magnets.", "Spin–orbit coupling, which is left out, may change this gap.", "An atomic sphere holds only a third to three quarters of a 4d or 5d ion's spin.", "Coordinates of k are in the reciprocal axes of the conventional cell.", "The remaining notes are on the crystal's structure and ground state.", "Without a U, r²SCAN+rVV10 can turn an insulating oxide or halide with moments into a metal.", "The magnetic orders were compared without spin–orbit coupling, which is strong on Re, and can change which is lowest.", "r²SCAN+rVV10 can give a metal moments that are too large, or that the real one lacks, and can choose the wrong order."], "caution": "The crystal's structure or ground state is in some doubt; see the notes after the results.", "structure": {"cell": {"a": 9.104, "c": 3.694}, "sites": [["Re", "2a", 0, 0, 0], ["O", "2b", 0, 0, 0.5], ["Br", "8h", 0.0689, 0.2613, 0]], "relaxed_in": "r²SCAN+rVV10", "starting_structure": "a guess, made by putting other elements into another crystal's structure, and relaxing or resizing it with learned potentials"}, "values": {"band_gap_eV": 0.49, "gap_type": "indirect", "valence_top_at": "near k = (1, 0, 0.2)", "conduction_bottom_at": "zone-boundary point k = (0.5, 0.5, 0)", "least_direct_gap_eV": 0.71, "least_direct_gap_at": "near k = (0.29, 0.65, 0)", "band_gap_with_spin_orbit_eV": null, "sizes_of_the_largest_moments_within_atomic_spheres_μB": {"Re": 0.41}}, "ground_state": {"method": "r²SCAN+rVV10", "program": "dft", "energy_above_hull_meV_per_atom": 0, "band_gap_eV": 0.0, "band_gap_with_spin_orbit_eV": 0.0, "magnetic_order": "ferromagnetic", "kind_of_order_is_decided_in_this_method": false}, "notes_on_the_results": {"notes": ["Both edges belong to the majority spin.", "The remaining notes are on the crystal's structure and ground state.", "The magnetic order is undecided, since the lowest states are too close to rank with confidence.", "The Re ions lie on a symmetry axis and, by a rough count from the net moment, may have their d level partly filled. Uniform strains that split it led to no clearly lower state, but no run started from a Jahn–Teller distortion that alternates from ion to ion. So r²SCAN+rVV10 could have missed a gap that needs such a distortion, or an order of the orbitals or charges."]}, "run_times": {"this_property": ["HSE06 single point with band energies, 4 runs (6 atoms, 162 k-points, spin-polarised): from 28 s (bands at 6 k-points) to 37 s (bands at 18 k-points) on 16 vCPUs (AMD EPYC), summing to 2.1 min.", "PBEsol+U single point, 2 runs (6 atoms, 24 k-points, spin-polarised): 5 to 6 s each on 4 vCPUs (AMD EPYC).", "PBEsol+U search for the lowest filling of the orbitals (6 atoms, 24 k-points, spin-polarised, light settings): 7 s on 4 vCPUs (Intel Xeon).", "Together these used 35 vCPU-minutes."]}}